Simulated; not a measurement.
{"formula": "YB4", "space_group": "P4/mbm", "property": "barrier to an atom's migration", "of": {"atom": "B", "mechanism": "vacancy", "path": "the easiest"}, "method": {"name": "r²SCAN in a supercell, on paths from nudged elastic bands in the learned potential PET-MAD", "program": "The DFT code, with UPET 0.3.1 and ASE 3.30 for the paths", "known_error": "For vacancies in eight pure metals in our tests, plain r²SCAN missed measured barriers by 0.12 eV on average."}, "notes": ["The barrier is the least energy, above the lowest form of one isolated vacancy, at which the hops that were found join into an endless path. The energy to make the vacancy, its binding to other defects, and zero-point motion are left out.", "The supercell has 80 atoms and repeats every 10.0 Å, with the crystal's lattice held. The vacancy is neutral, since the crystal is a metal.", "The potential's own values come from structures that the learned potential PET-MAD relaxed and DFT didn't. The potential was trained on r²SCAN.", "The limiting hop is that of DFT's path, and needn't be the one that sets the potential's own barrier.", "An element's sites are numbered in the order in which the structure lists them.", "Fixed settings of the search for hops, unless a run says otherwise: BFGS relaxes the defect's forms to 0.015 eV/Å or for 150 steps, whichever comes first. A band starts with 5 to 9 images between its ends, and has springs of 1 eV/Å² and the improved tangent. FIRE moves it to 0.3 eV/Å or for 25 steps, and then, with its top image climbing and looser limits for the others, to 0.04 eV/Å or for 80 steps. A band that passes a resting place is split there. A top image that hasn't settled is then moved on its own, by BFGS. A hop is given up if its ends relax to other places, if over 0.12 eV/Å is left on its top image, or if an atom jumps over 2.2 Å between images. In a larger cell BFGS relaxes each form and saddle to 0.01 eV/Å or for 110 steps, with a saddle kept from moving along its band. Any band still running 120 minutes into the search is stopped, and so is any relaxation at 180 minutes.", "Fixed settings of DFT's correction of a hop: it takes up to 10 quasi-Newton steps, which start from the potential's force constants and move no atom over 0.2 Å. They end once the next is predicted to change the energy by under 0.02 eV, or 0.06 after the last that is allowed, and that change is added. A saddle whose first forces reach 0.15 eV/Å (rms) is also tested by a step off it, if any step is left."], "caution": "Some of these results are doubtful; see the notes after them.", "values": {"barrier_eV": 0.76, "path_crosses_the_crystal": "along c", "hops_calculated_in_DFT": [{"between": "B1 and B1", "length_Å": 1.63, "direction": "along c", "saddle_above_the_lowest_form_eV": 0.54}, {"between": "B3 and B1", "length_Å": 1.75, "saddle_above_the_lowest_form_eV": 0.76}], "energy_above_the_lowest_form_eV": {"B3": 0.0, "B1": 0.18}, "neighbours_of_the_moving_atom": {"at_the_limiting_saddle": "4 B at 1.74 to 1.98 Å, 2 more B at 2.16 to 2.33 Å and 2 Y at 2.55 Å", "nearest_other_atom_there": "B at 3.20 Å", "nearest_B_there_had_they_not_moved": "1.64 to 2.21 Å", "nearest_B_when_it_is_on_its_lattice_site": "5 at 1.63 to 1.75 Å"}, "by_the_learned_potential_alone": {"barrier_without_size_correction_eV": 1.3, "energies_along_the_limiting_hop_without_size_correction_eV": [0.0, 0.22, 0.76, 1.08, 0.79, 0.28, 0.04], "limiting_hop_bows_by_Å": 0.2}}, "structure": {"cell": {"a": 7.103, "c": 4.018}, "sites": [["Y", "4g", 0.1819, 0.6819, 0], ["B", "4e", 0, 0, 0.2032], ["B", "4h", 0.4127, 0.9127, 0.5], ["B", "8j", 0.0385, 0.1757, 0.5]], "relaxed_in": "r²SCAN", "starting_structure": "a calculated one from the Materials Project"}, "ground_state": {"method": "r²SCAN", "program": "dft", "energy_above_hull_meV_per_atom": 0, "magnetic_order": "none"}, "notes_on_the_results": {"notes": ["As the potential relaxes it in this supercell, without DFT, the vacancy is lowest at B3. It is 0.04 eV higher at B1 and 1.41 eV higher at B2.", "The barrier isn't corrected for the strain between the defect and its periodic copies, which is often worth 0.1 eV. The potential's correction, from a cell of 320 atoms (14.2 Å), wasn't applied, since the potential is too far from r²SCAN here.", "On the potential's vacancy and saddle, r²SCAN found forces of 0.17 eV/Å (rms). Relaxing them in r²SCAN moved atoms by up to 0.09 Å. That took 1 step for the vacancy and 2 steps for the saddle.", "Joining hops into one network in all three directions takes 1.69 eV with a size correction, by a calculation that rests partly on structures which only the potential relaxed.", "In the supercell the potential has 1.30 eV for the saddle that limits its own easiest path, and on the same structures, with no atom moved, a second potential, PET-OMat, has 0.63 eV.", "The search follows a limited number of forms and hops, and can miss a lower path. Of 6 candidate hops, 5 were followed to a saddle, and 1 of those proved to be several hops in a row."]}, "run_times": {"this_property": ["The learned potential PET-MAD, relaxations and nudged elastic bands for a vacancy's hops (79 atoms, at least 5 paths, minima and saddles relaxed again with 319 atoms): 9.2 min on 16 vCPUs (Intel Xeon).", "The learned potential PET-MAD, finite-difference Hessian to precondition DFT's steps, 4 runs (79 atoms): 91 to 95 s each on 4 vCPUs (AMD EPYC), summing to 6.2 min.", "r²SCAN single point, 11 runs (79 atoms, 75 k-points): 15 to 80 s each on 16 vCPUs, summing to 9.2 min.", "Together these used 5.3 vCPU-hours."]}}